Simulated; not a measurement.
{"step": "CH3* → CH2* + H*", "face": "Ni(111)", "about": "Part of a network of reactions for the thermal atomic layer deposition of Ni on itself. The slab was cut from the crystal at rev-vdW-DF2's lattice (a = 3.497 Å), and is 6.1 Å thick, with its lowest 50% of atoms held. It's a magnet in rev-vdW-DF2, with up to 0.7 μB on an atom, and the learned potentials that proposed its structures take no spin. In rev-vdW-DF2's tests of this slab with Cl, CO and an adatom, a finer k-mesh than the energies' moved an energy of adsorption by up to 0.01 eV (0.8%), a wider cell (where the site was the same) by 0.007 eV (0.4%), and more held layers by 0.01 eV (0.6%), where the percentages are of those energies' mean size. r²SCAN+rVV10 makes the clean slab a stronger magnet than rev-vdW-DF2 does (0.81 μB an atom against 0.65), and can stand apart on it: counted from CH₄ and H₂, it puts a C atom 0.48 eV higher, against at most 0.13 on the pure metals without spin.", "method": "Plane-wave PAW DFT in our DFT code. rev-vdW-DF2 made the structures and vibrations, from starts that learned potentials proposed, and r²SCAN+rVV10, optB88-vdW and RPBE are single points on those structures. optB88-vdW is close kin to rev-vdW-DF2, so their agreement shows little, and RPBE has no dispersion, so it binds large fragments too weakly. A star marks what is adsorbed. Each fragment is alone in its cell on a clean face, where a film that grows is crowded and rough. Energies are electronic, with no zero-point energy unless they say so. The slab is Ni64, with its lowest 32 atoms held, in a cell of 0.85 nm² by 22.5 Å, with a dipole correction. Its k-mesh is 2×2 shifted for structures and 3×3 shifted for energies, which are extrapolated from a Gaussian smearing of 0.2 eV. Each energy had a search for lower electronic states. rev-vdW-DF2's also tested for a magnet, and the other methods have spin only where it found one. Wavenumbers are with the slab held still, so by the reduced mass the stretch of a bond to one of its atoms is too low, by up to about half where that atom is much the lighter. Reactants and products are each at their lowest found, and apart, from runs that aren't among those timed here. Atoms count as bonded within 1.22 times the sum of their covalent radii plus 0.1 Å, and hollows of different stacking aren't told apart.", "search": "The learned potential PET-MAD began 18 scans and 40 guesses with the bonds half made, and refined the lowest, which it also tried at 24 other places. Another learned potential climbed from 32 copies of the lowest tops. DFT tried 2 of the lowest paths, and a lower one may exist. Moves between sites and conformers are taken to be faster than the step. One calculator jumped between all these structures, which is the likely cause of any warning on its trajectory's energy.", "known_errors": ["Against 15 barriers of small molecules on Ru, Rh, Ir and NiAl, derived from measurements (three are those of functionals that match molecular beams, one of them RPBE), the mean absolute error was 0.41 eV (46% of the mean size) in rev-vdW-DF2, 0.50 (55%) in r²SCAN+rVV10, 0.35 (39%) in optB88-vdW and 0.16 (18%) in RPBE. On average rev-vdW-DF2 put the 7 from the gas 0.56 eV (77%) too low, the 5 splittings on the surface 0.29 eV (31%) too low and the 3 recombinations 0.28 eV (22%) too high. In rev-vdW-DF2, 29 differences between them of over 0.2 eV (0.87 on average) were 58% off, and 86% had the right sign. So rev-vdW-DF2 missed our pass mark (0.2 eV and 25%, with differences under 50% off and 85% right in sign). RPBE met it. Trends between faces are barely tested. No measured case had a halogen, a precursor or a large ligand, or was on Mo or a silicide.", "A random 162 steps were searched again on PET-MAD alone, about three times as hard and from another seed. In rev-vdW-DF2 its top was over 0.1 eV lower (about 14% of a typical barrier) in 24, and that much higher in 11. Only 10 of the lower ones were converged saddles that lead to the products, and those were at most 0.5 eV lower.", "As a test of the program alone, VASP made r²SCAN+rVV10 single points on the same structures for 1099 steps of smaller fragments without spin. Its barriers differed from our DFT code's by a mean 0.004 eV (0.6% of their mean size), and by at most 0.03."], "outcome": "The top is a saddle that was converged on DFT's forces, with a negative curvature along its mode. DFT relaxations from its two sides gave the structures before and after it. Those could stop at 0.05 eV/Å, so either may be a shelf and no true minimum.", "top_above_the_reactants_eV": {"rev-vdW-DF2": 0.65, "r²SCAN+rVV10": 0.74, "optB88-vdW": 0.69, "RPBE": 0.73, "range": "0.09 eV, 13% of their mean size (0.09 eV without RPBE)"}, "reaction_energy_eV": {"rev-vdW-DF2": 0.02, "r²SCAN+rVV10": 0.12, "optB88-vdW": 0.07, "RPBE": 0.12, "range": "0.10 eV, of values near zero (0.10 eV without RPBE)", "signs": "too near zero to tell"}, "rates": {"about": "By transition-state theory, at kT/h over the highest in free energy of the top and the two sides, with no tunnelling, diffusion or count of equivalent paths. Where two fragments meet, a constant is per site, and is to be multiplied by both coverages. The adsorbate's atoms vibrate harmonically on a rigid slab, with imaginary modes and those under 50 cm⁻¹ raised to that, which understates the entropy of what is loosely bound.", "°C": [200, 300, 400], "forward": {"rev-vdW-DF2_zero_point_change_to_the_top_eV": -0.14, "rev-vdW-DF2_prefactor_over_the_top_at_300_°C_per_s": "1.1e+13", "log10_rate_constant_per_s": {"rev-vdW-DF2": [7.6, 8.6, 9.3], "r²SCAN+rVV10": [6.5, 7.7, 8.6], "optB88-vdW": [7.1, 8.2, 9.0], "RPBE": [6.7, 7.9, 8.7], "range": [1.1, 0.9, 0.7], "range_without_RPBE": [1.1, 0.9, 0.7]}}, "backward": {"rev-vdW-DF2_zero_point_change_to_the_top_eV": -0.02, "rev-vdW-DF2_prefactor_over_the_top_at_300_°C_per_s": "2.2e+13", "log10_rate_constant_per_s": {"rev-vdW-DF2": [6.8, 8.0, 8.9], "r²SCAN+rVV10": [6.9, 8.1, 8.9], "optB88-vdW": [6.8, 8.0, 8.9], "RPBE": [7.0, 8.2, 9.0], "range": [0.2, 0.2, 0.1], "range_without_RPBE": [0.1, 0.1, 0.0]}}}, "in_rev-vdW-DF2": {"apart": {"CH3*": "C to 3 Ni", "CH2*": "C to 3 Ni; H to 1 Ni", "H*": "H to 3 Ni"}, "along_the_path": {"before": {"eV_against_the_top_on_the_structures_mesh": -0.65, "parting_C1–H2_Å": 1.12, "bonded": "C to 3 Ni"}, "top": {"eV_against_the_top_on_the_structures_mesh": 0.0, "parting_C1–H2_Å": 1.74, "bonded": "C to 3 Ni; H to 1 Ni"}, "after": {"eV_against_the_top_on_the_structures_mesh": -0.61, "parting_C1–H2_Å": 2.96, "bonded": "C to 3 Ni; H to 3 Ni; H to 1 Ni"}}, "at_the_top": {"bonds_to_the_slab_Å": {"C1–Ni(s)": [1.91, 1.96, 2.03], "H2–Ni(s)": [1.49]}, "own_bonds_Å": {"C1–H3": 1.14, "C1–H4": 1.1}, "bader_charge_e": -0.36, "bader_charges_e": {"C1": -0.43, "H2": -0.05, "H3": 0.03, "H4": 0.08}, "work_function_eV": {"clean": 5.33, "with_it": 4.93}, "d_band_centre_of_the_bonded_atoms_when_clean_eV": -1.46, "moment_of_the_cell_μB": {"clean": 41.45, "with_it": 40.43}, "largest_move_of_a_slab_atom_Å": 0.1, "wavenumbers_cm-1": "795i 179 262 309 400 527 707 869 1329 1859 2553 2951", "structure_Å": "C1 0.00 0.00 1.39; H2 1.32 1.14 1.53; H3 -0.80 0.68 1.83; H4 0.32 -0.62 2.25; Ni(s) -0.08 -1.43 0.06; Ni(s) -1.35 0.71 0.05; Ni(s) 1.20 0.73 0.10"}}, "run_times": ["a search for a fragment's poses with the learned potential PET-MAD (68 atoms): 181 s on 16 vCPUs (Intel Xeon).", "a search for a step's saddles with the learned potential PET-MAD (68 atoms): 484 s on 16 vCPUs (Intel Xeon).", "rev-vdW-DF2 search for a saddle and its ends in our DFT code, with the learned potential PET-MAD choosing the steps (68 atoms): 973 s on 16 vCPUs (AMD EPYC).", "rev-vdW-DF2 relaxation of a slab in our DFT code (64 atoms): 78 s on 16 vCPUs (AMD EPYC).", "rev-vdW-DF2 single point on a slab in our DFT code, with a search for lower electronic states, 3 runs (64 to 68 atoms): 145 to 265 s each on 16 vCPUs (AMD EPYC, Intel Xeon).", "r²SCAN+rVV10 single point on a slab in our DFT code, with a search for lower electronic states, 2 runs (64 to 68 atoms): 550 to 918 s each on 16 vCPUs (Intel Xeon).", "optB88-vdW single point on a slab in our DFT code, with a search for lower electronic states, 2 runs (64 to 68 atoms): 158 to 218 s each on 16 vCPUs (AMD EPYC, Intel Xeon).", "RPBE single point on a slab in our DFT code, with a search for lower electronic states, 2 runs (64 to 68 atoms): 167 to 316 s each on 16 vCPUs (Intel Xeon).", "searches for saddles and their ends with a learned potential, and not DFT (68 atoms): 8 s on one shared H100.", "rev-vdW-DF2 force constants of an adsorbate by finite differences in our DFT code (68 atoms): 577 s on 16 vCPUs (Intel Xeon)."]}